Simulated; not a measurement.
{"formula": "MgAg2Zn4", "space_group": "Cm", "property": "relaxed structure and formation energy", "method": {"name": "r²SCAN", "program": "dft", "known_error": "On alloys and other crystals with few anions or none in our tests, it missed measured formation enthalpies by 0.05 eV per atom and volumes by 1.5% on average. Its competing phases and elements may have used any of our builds. Put on one zero, their energies agreed within 0.13 meV per atom in nine of ten, but about one magnetic run in fifty ended in another state."}, "notes": ["The hull is built from a list of measured and predicted phases of these elements, in the same method. Most of those were relaxed by a learned potential and then loosely by DFT, which in a few left the potential's cell as it was.", "In our tests the cohesive energies of 22 transition metals missed by 0.4 eV per atom on average, and a compound carries its elements' errors in proportion.", "The states at the Fermi level are averaged over about 0.1 eV.", "A label such as Mg1 counts that element's sites, in the structure's order.", "The formation energy is relative to hcp Mg, fcc Ag and hcp Zn.", "Our list of phases has no other structure of this formula, so none was compared."], "values": {"formation_energy_eV_per_atom": -0.04, "energy_above_hull_meV_per_atom": 64, "cohesive_energy_eV_per_atom": 1.95, "band_gap_eV": 0.0, "states_at_fermi_level_per_eV_per_atom": 0.23, "unenhanced_sommerfeld_coefficient_mJ_per_K2_per_mol_of_atoms": 0.55, "density_g_per_cm3": 7.45, "volume_Å3_per_atom": 15.97, "magnetic_order": "none", "dimensions_of_bonding": 3, "is_polar": true, "nearest_neighbours_Å": {"Ag–Zn": 2.65, "Zn–Zn": 2.7, "Mg–Ag": 2.71}, "neighbours": {"Mg1": "4 Ag (1 at 2.72, 1 at 2.77 and 2 at 2.84 Å) and 7 Zn at 2.85 to 3.00 Å", "Mg2": "5 Ag at 2.71 to 2.83 Å and 6 Zn (2 at 2.80, 2 at 2.82 and 2 at 2.88 Å)", "Ag1": "9 Zn at 2.71 to 2.86 Å and 2 Mg at 2.77 and 2.81 Å", "Ag2": "9 Zn at 2.65 to 2.82 Å, 1 Mg at 2.78 Å and 1 Ag at 3.32 Å", "Ag3": "7 Zn at 2.69 to 2.82 Å, 3 Mg (1 at 2.71 and 2 at 2.84 Å) and 1 Ag at 3.32 Å", "Ag4": "8 Zn at 2.67 to 2.86 Å and 3 Mg (1 at 2.72 and 2 at 2.83 Å)", "Zn1": "5 Ag at 2.65 to 2.82 Å and 6 Zn (2 at 2.75, 2 at 2.77 and 2 at 2.90 Å)", "Zn2": "6 Zn (2 at 2.70, 2 at 2.76 and 2 at 2.79 Å), 4 Ag (2 at 2.82, 1 at 2.85 and 1 at 2.86 Å) and 1 Mg at 2.95 Å", "Zn3 and Zn4": "4 Ag at 2.69 to 2.77 Å, 6 Zn at 2.70 to 2.90 Å and 2 Mg at 2.82 to 3.00 Å [anticuboctahedron]", "Zn5": "4 Ag (2 at 2.71, 1 at 2.82 and 1 at 2.86 Å), 6 Zn at 2.75 to 2.87 Å and 2 Mg at 2.80 and 2.86 Å [cuboctahedron]"}, "shortest_distances_of_other_pairs_Å": {"Mg–Mg": 3.73}, "lowest_mixture_of_other_formulas": [{"formula": "Mg2AgZn3", "space_group": "R-3m", "share_of_atoms": 0.429, "formation_energy_eV_per_atom": -0.176, "structure_is_from": "Alexandria"}, {"formula": "AgZn2", "space_group": "Fd-3m", "share_of_atoms": 0.386, "formation_energy_eV_per_atom": -0.048, "structure_is_by_analogy": true}, {"formula": "Ag6Zn7", "space_group": "R-3m", "share_of_atoms": 0.186, "formation_energy_eV_per_atom": -0.052, "structure_is_from": "Alexandria"}], "energy_above_that_mixture_meV_per_atom": 64}, "structure": {"cell": {"a": 13.508, "b": 5.638, "c": 6.612, "beta": 117.39}, "sites": [["Mg", "2a", 0, 0, 0], ["Mg", "2a", 0.3005, 0, 0.7362], ["Ag", "2a", 0.068, 0, 0.4641], ["Ag", "2a", 0.339, 0, 0.1868], ["Ag", "2a", 0.5252, 0, 0.9904], ["Ag", "2a", 0.779, 0, 0.7015], ["Zn", "2a", 0.5591, 0, 0.4356], ["Zn", "2a", 0.8332, 0, 0.172], ["Zn", "4b", 0.1576, 0.249, 0.8669], ["Zn", "4b", 0.1964, 0.2458, 0.3061], ["Zn", "4b", 0.4285, 0.2548, 0.5778]], "relaxed_in": "r²SCAN", "before_relaxation": {"source": "a calculated one from the Alexandria database", "space_group": "P1", "cell": {"a": 5.75, "b": 6.714, "c": 7.367, "alpha": 114.9, "beta": 112.3, "gamma": 91.27}, "sites": [["Mg", "1a", 0, 0, 0], ["Mg", "1a", 0.2963, 0.7339, 0.5958], ["Ag", "1a", 0.0555, 0.4607, 0.1322], ["Ag", "1a", 0.3313, 0.1825, 0.6756], ["Ag", "1a", 0.5206, 0.9905, 0.0463], ["Ag", "1a", 0.7758, 0.7002, 0.5571], ["Zn", "1a", 0.1659, 0.5755, 0.853], ["Zn", "1a", 0.4007, 0.8637, 0.3103], ["Zn", "1a", 0.4363, 0.3062, 0.3922], ["Zn", "1a", 0.5481, 0.4334, 0.1162], ["Zn", "1a", 0.6755, 0.578, 0.854], ["Zn", "1a", 0.8257, 0.1667, 0.6668], ["Zn", "1a", 0.9003, 0.8624, 0.3101], ["Zn", "1a", 0.9461, 0.3063, 0.3938]]}}, "notes_on_the_results": {"notes": ["DFT reaches this structure both by itself and after a learned potential has taken the relaxation's first steps. No distortion of lower symmetry was looked for, except any that an order of spins or orbitals brings, so the crystal may be unstable against one.", "The crystal's relaxation began in space group P1 with 14 atoms in the primitive cell, and ended within 0.03 Å of the higher symmetry of space group Cm.", "No lower state came from starting with parallel spins.", "Its electrons could fill whole bands, but these overlap the next by at least 1.95 eV."]}, "run_times": {"relaxation_and_ground_state": ["The learned potential PET-MAD, first guess at the structure, which DFT may not use (14 atoms): 18 s on 4 vCPUs (AMD EPYC).", "r²SCAN single point, 2 runs (14 atoms, spin-polarised): 32 s (45 k-points) and 52 s (48 k-points) on 4 vCPUs (AMD EPYC).", "r²SCAN single point, 3 runs (14 atoms, 160 k-points, light settings): from 12 s to 34 s (spin-polarised) on 16 vCPUs, summing to 74 s.", "r²SCAN relaxation, 3 runs (14 atoms): from 18 s (64 k-points, 5 steps) to 68 s (448 k-points, 4 steps) on 16 vCPUs (AMD EPYC), summing to 2.5 min.", "r²SCAN single point with band energies (14 atoms, 216 k-points, bands at 534 k-points): 47 s on 16 vCPUs (AMD EPYC).", "Together these used 79 vCPU-minutes."]}}